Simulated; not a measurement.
{"formula": "Co3Ga2Al2", "space_group": "R-3m", "property": "magnetocrystalline anisotropy and orbital moments", "method": {"name": "r²SCAN with spin–orbit coupling, in the projected form, by second variation, summed by tetrahedra", "program": "dft", "known_error": "On 20 ferromagnetic metals in our tests, given their measured structures and orders, it had the measured easy direction for 16 and the anisotropy constant within a factor of two for 10, but another order can reverse its sign. r²SCAN has no unique form for spins that can tilt. On 60 random magnets with small cells, in the DFT code but with smearing, older PAW data and coarser k-meshes, the spin–orbit part in its multicollinear form, which we trust less, differed from the projected form's by a median of 21%, and had the other sign for 6. In the projected form, second variation came within 10% of self-consistent runs for 56 of the 58 of those that had both."}, "notes": ["The anisotropy is for 0 K, and includes the dipolar energy. We haven't tested the orbital moments against measurements.", "The remaining notes are on the crystal's structure and ground state.", "r²SCAN puts the magnetic metals Cr, Fe and Co too low in energy beside many of their compounds, so one that has been made can seem unstable, most of all where that element is among its competing phases.", "r²SCAN can give a metal moments that are too large, or that the real one lacks, and can choose the wrong order."], "caution": "The crystal's structure or ground state is in some doubt; see the notes after the results.", "values": {"anisotropy_constant_MJ_per_m3": 0.13, "anisotropy_energy_meV_per_magnetic_atom": 0.037, "easy_axis": "[0.50 1 0.04]", "hard_axis": "[2 4 −3]", "direction_is_clear_of_the_k_point_error": true, "orbital_moments_μB": {"spins along [0.50 1 0.04]": {"Co1": 0.005, "Co2": 0.05}, "spins along a": {"Co1": 0.01, "Co2": 0.049}}}, "structure": {"cell": {"a": 4.015, "c": 19.388}, "sites": [["Co", "3a", 0, 0, 0], ["Co", "6c", 0, 0, 0.2519], ["Ga", "6c", 0, 0, 0.127], ["Al", "6c", 0, 0, 0.3763]], "relaxed_in": "r²SCAN", "starting_structure": "a calculated one from the Alexandria database"}, "ground_state": {"method": "r²SCAN", "program": "dft", "energy_above_hull_meV_per_atom": 92, "magnetic_order": "antiferromagnetic"}, "notes_on_the_results": {"notes": ["In the calculated order, spins are opposed in 2/3 of the Co2–Co2 pairs at 3.92 Å and in 2/3 at 4.02 Å. An element's sites are numbered as they come in the structure. The real crystal's pattern can be another.", "Spin–orbit coupling is added to the collinear state by second variation. In r²SCAN the spin moments within atomic spheres are Co1 ±0.06, Co2 ±0.97 μB.", "The easiest direction is [0.50 1 0.04]. Spins along a cost 0.0373 meV per magnetic atom more, and along [2 4 −3], the hardest, 0.0750. The barrier between the first two is K = 0.132 MJ/m³, to within about 0.016 from the k-points and how they are summed. The order has less symmetry than the crystal, and this is for the domain whose spins are reversed by the shortest step along [110] and kept by that along a.", "In meV per magnetic atom, the energy along a less that along [0.50 1 0.04] is made of +0.0296 from spin–orbit coupling in second variation with smearing, +0.0082 from removing the smearing and −0.0005 from the dipolar fields between the atoms (without a sample's shape). Half the change in each element's spin–orbit energy is Co +0.0293, Ga −0.0006, Al +0.0002. That splits what two elements cause together equally between them, and would add up to the first part if second order were exact.", "Orbital moments are means over a site's atoms, projected on orthogonalised (Löwdin) atomic orbitals, in second variation, and positive where parallel to the atom's spin.", "The dipolar part is summed over the spin density of the run without spin–orbit coupling. It leaves out each atom's field on itself, taking an atom to be all the points that lie nearest to it. With touching spheres as the atoms, it would be −0.0006 meV per magnetic atom, in place of −0.0005.", "In its projected form, r²SCAN sees the spin density only along the direction that is being tested, so a tilt of the spins away from that direction has no exchange field.", "The finest k-mesh has 2,016 points. The directions' energies are summed on it by tetrahedra, which have no smearing but converge more slowly with the k-mesh. The density, the spin and orbital moments and the elements' shares have a Gaussian smearing of 0.1 eV. The PAW data and the cutoff, of 561 eV, are the defaults of the DFT code.", "The remaining notes are on the crystal's structure and ground state.", "In its magnetic order, a distortion strains the crystal by up to 0.6% and shifts atoms by up to 0.03 Å, which is averaged out in the structure that is given."]}, "run_times": {"this_property": ["r²SCAN single point (14 atoms, 252 k-points, spin-polarised): 24 s on 8 vCPUs (Intel Xeon).", "NumPy and SciPy, dipolar sum over the spin density: 4 s on 8 vCPUs (Intel Xeon).", "r²SCAN single point with force-theorem magnetic anisotropy, continued from the converged state (14 atoms, 252 k-points, 2,016-point k-mesh for the non-self-consistent bands, spin-polarised): 4.2 min on 8 vCPUs (Intel Xeon).", "Together these used 38 vCPU-minutes."]}}